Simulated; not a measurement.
{"formula": "CsBa2Ni2H11", "space_group": "I4/mmm", "property": "refractive index and optical absorption", "method": {"name": "r²SCAN by independent particles, moved to HSE06's gap, without excitons, local fields, phonons or spin–orbit coupling", "program": "dft"}, "notes": ["The onsets share the error of HSE06's gap. In our tests on eight compounds of Cr, Fe, Co or Ni without moments, HSE06's gap was always wider than the measured one, by 0.5 to 2.3 eV, about as much as it lay above plain r²SCAN's.", "Coordinates of k are in the reciprocal axes of the conventional cell."], "caution": "Some of these results are doubtful; see the notes after them.", "structure": {"cell": {"a": 5.717, "c": 13.618}, "sites": [["Cs", "2a", 0, 0, 0], ["Ba", "4d", 0, 0.5, 0.25], ["Ni", "4e", 0, 0, 0.377], ["H", "2b", 0, 0, 0.5], ["H", "4e", 0, 0, 0.2506], ["H", "16m", 0.1875, 0.1875, 0.3826]], "relaxed_in": "r²SCAN", "starting_structure": "a calculated one, made by putting other elements into a structure from the Materials Project or the Crystallography Open Database and relaxing it with the learned potential PET-OMat"}, "values": {"refractive_index_at_long_wavelengths": 2.55, "electronic_permittivity": 6.88, "refractive_index_at_589_nm": 2.61, "refractive_index_at_589_nm_by_polarisation": {"across c": 2.39, "along c": 3.07}, "birefringence_at_long_wavelengths": 1.291, "birefringence_at_589_nm": 0.683, "abbe_number": null, "onset_of_direct_absorption_at_1_per_μm_eV": 1.11, "onset_above_band_gap_eV": 0.0, "onset_of_direct_absorption_at_10_per_μm_eV": 1.44, "direct_absorption_at_589_nm_per_μm": 26, "efficiency_of_an_ideal_solar_cell_0.5_μm_thick_by_direct_absorption_percent": 33.0}, "ground_state": {"method": "r²SCAN", "program": "dft", "energy_above_hull_meV_per_atom": 22, "magnetic_order": "none"}, "notes_on_the_results": {"notes": ["The shift to HSE06's gap, of 0.60 eV, is probably set by d or f levels. It would then be false for the other transitions, and this spectrum far from the real one.", "Every transition is moved up by 0.60 eV, which makes the least direct gap 1.11 eV, as in HSE06. That is also its band gap.", "The transition across r²SCAN's least direct gap, at the zone-boundary point k = (0.5, 0.5, 0), is allowed: its Kane energy 2|p|²/m is 1.00 eV, as a mean over polarisations (0.00 across c and 3.0 along c).", "Some polarisation reaches 1 per μm at 1.11 eV, and at 1.53 eV all of them do, a spread of 0.42 eV. By axis, it is first reached at 1.53 eV across c and 1.11 eV along c.", "Up to 8 eV, the mean ε₂, smoothed by 0.1 eV, has 5 peaks, of which the lowest in energy and the most prominent are 7.0 at 1.8 eV, 4.5 at 2.9 eV, 5.3 at 5.1 eV and 4.0 at 7.8 eV.", "Light of 589 nm lies above the direct gap, so the index there is the real part of a complex one, which we haven't tested and which can change fast with the wavelength. The mean index doesn't rise from 656 nm to 486, where it is 2.53 and 1.88, so it has no Abbe number.", "The mean indices, the absorption, its onsets and the efficiency are from n and k averaged over the three principal polarisations, whose permittivities are the eigenvalues of the complex tensor. The electronic permittivity is the mean of those eigenvalues in the static limit, and so needn't be the mean index squared. At 589 nm the three polarisations have indices of 2.39, 2.39 and 3.07, and coefficients 4πk/λ of 9.6, 9.6 and 60 per μm. Where the polarisations differ much, a real film or powder can be far from their mean, depending on its grains' size and orientation.", "Sunlight (AM1.5G) offers 44.1 mA/cm² above the band gap of 1.11 eV, of which a film 500 nm thick on a mirror, with no reflection at its front, absorbs 43.9. With only the radiative loss of a perfect absorber with that gap, a film's efficiency would be 33.0%. That is as uncertain as the absorption near the edge.", "The shift exceeds the gap that it corrects, so the strength of the absorption near the edge is uncertain.", "The remaining notes are on the crystal's structure and ground state.", "In r²SCAN, a gap as narrow as this crystal's is often half the real one, or less."], "on_the_method": {"known_error": "In our test on pyrite, in which so large a shift was set by d levels, this method put the edge of absorption over 1 eV too high."}}, "run_times": {"this_property": ["HSE06 single point with band energies (16 atoms, 75 k-points, bands at 5 k-points): 19 s on 16 vCPUs (Intel Xeon).", "r²SCAN single point with independent-particle optics (16 atoms, 147 k-points, 107 bands, k·p interpolation between the k-points): 50 s on 4 vCPUs (Intel Xeon).", "r²SCAN single point with independent-particle optics (16 atoms, 147 k-points, 1 k-point for the optics, 41 empty bands): 19 s on 4 vCPUs (Intel Xeon).", "Together these used 9.7 vCPU-minutes."]}}